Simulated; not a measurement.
{"formula": "MoP2O7", "space_group": "P2_1", "property": "magnetic ground state among collinear orders", "method": {"name": "r²SCAN+U (U = 2.7 eV on Mo)", "program": "dft", "known_error": "On oxides and halides with a U in our tests, it told rightly whether a magnet has a net moment or is an antiferromagnet in 158 of 184, missed measured ordered moments by 0.3 μB on average, and gave an order to 10 of 11 that really have none. Its competing phases and elements may have used any of our builds. Put on one zero, their energies agreed within 0.13 meV per atom in nine of ten, but about one magnetic run in fifty ended in another state."}, "notes": ["The moments are spins alone, and a site's is that within a sphere whose radius is about 0.4 of its atom's shortest bond. That holds only a third to three quarters of a 4d or 5d ion's spin.", "The gap in r²SCAN+U may be too narrow, but a U on Mo or W can also open a gap in a crystal that is really a metal."], "caution": "Some of these results are doubtful; see the notes after them.", "structure": {"cell": {"a": 4.915, "b": 8.325, "c": 7.037, "beta": 106.54}, "sites": [["Mo", "2a", 0.2193, 0, 0.2286], ["P", "2a", 0.237, 0.7367, 0.6118], ["P", "2a", 0.3846, 0.3108, 0.0025], ["O", "2a", -0.0091, 0.6802, 0.685], ["O", "2a", 0.1466, 0.4336, 0.9622], ["O", "2a", 0.1379, 0.8386, 0.4303], ["O", "2a", 0.2856, 0.1396, 0.0042], ["O", "2a", 0.4243, 0.854, 0.7795], ["O", "2a", 0.4258, 0.5948, 0.5901], ["O", "2a", 0.4336, 0.827, 0.1401]], "relaxed_in": "r²SCAN+U (U = 2.7 eV on Mo)", "starting_structure": "a calculated one from the Alexandria database"}, "values": {"magnetic_order": "ferromagnetic", "kind_of_order_is_decided_in_this_method": true, "net_moment_μB_per_formula_unit": 2.0, "magnetisation_T": 0.17, "site_moments_μB": {"Mo": 1.14}, "list_of_orders": [{"order": "parallel spins", "energy_meV_per_magnetic_atom": 0}, {"order": "spins opposed in none of the Mo–Mo pairs at 4.92 Å, none at 5.33 Å, all at 5.79 Å and all at 7.04 Å", "energy_meV_per_magnetic_atom": 1.1}, {"order": "spins opposed in none of the Mo–Mo pairs at 4.92 Å, half at 5.33 Å, half at 5.79 Å and all at 7.04 Å", "energy_meV_per_magnetic_atom": 1.1}, {"order": "spins opposed in none of the Mo–Mo pairs at 4.92 Å, half at 5.33 Å, half at 5.79 Å and none at 7.04 Å", "energy_meV_per_magnetic_atom": 1.1}, {"order": "spins opposed in all of the Mo–Mo pairs at 4.92 Å, none at 5.33 Å, none at 5.79 Å and all at 7.04 Å", "energy_meV_per_magnetic_atom": 3.3}]}, "ground_state": {"method": "r²SCAN+U", "program": "dft", "energy_above_hull_meV_per_atom": 0}, "notes_on_the_results": {"notes": ["By their coarse meshes of k-points, the list's energies can be several meV off.", "This is the lowest state found from 13 collinear starts. The list's distances and energies, per Mo, are from rougher runs with fewer k-points, on the structure relaxed from parallel spins. With the full k-points, and relaxed only where that promised a gain, the best other state lies 1.1 meV per Mo higher. The list leaves out further states, from +1.2 up.", "The electrons with a U may settle in several states, and this is the lowest that a search found in this cell."]}}